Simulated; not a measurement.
{"formula": "Cs2Ba2NpO6", "space_group": "C2/m", "property": "magnetic ground state among collinear orders", "method": {"name": "r²SCAN", "program": "dft", "known_error": "On compounds of Ce, Yb and the actinides in our tests, it told rightly whether a magnet has a net moment or is an antiferromagnet in 29 of 41, and gave moments to 30 of 43 that have no magnetic order."}, "notes": ["The moments are spins alone, and a site's is that within a sphere whose radius is about 0.4 of its atom's shortest bond.", "A label such as O1 counts that element's sites, in the structure's order.", "The values with spin–orbit coupling rest on a further run, with no atom moved and the spins started along c. All the others leave it out. A small change in an actinide's spin doesn't show that the coupling matters little.", "A partly filled 5f shell has several states in r²SCAN, and a calculation can end in one that is up to 0.1 eV per atom above the lowest, with another gap and another ranking of the magnetic orders.", "The moments on neptunium are the spins alone, without the orbital moment, which opposes the spin and is usually as large or larger. The real moments on neptunium, and their order, may be quite different, or they may vanish.", "r²SCAN puts the filled 5f levels of neptunium too high and the empty ones too low, so the real gap may be much wider than r²SCAN's, as it was by 1.5 to 2 eV in our tests of three dioxides.", "With spin–orbit coupling a gap in r²SCAN is usually too narrow, so it needn't be nearer the real one than the gap without."], "caution": "Some of these results are doubtful; see the notes after them.", "structure": {"cell": {"a": 6.689, "b": 11.174, "c": 7.173, "beta": 106.1}, "sites": [["Cs", "4g", 0, 0.1684, 0], ["Ba", "4h", 0, 0.3377, 0.5], ["Np", "2c", 0, 0, 0.5], ["O", "4i", 0.2029, 0, 0.3262], ["O", "8j", 0.1808, 0.1373, 0.66]], "relaxed_in": "r²SCAN", "starting_structure": "a calculated one from the Alexandria database"}, "values": {"magnetic_order": "ferromagnetic", "kind_of_order_is_decided_in_this_method": false, "net_moment_μB_per_formula_unit": 1.0, "magnetisation_T": 0.045, "site_moments_μB": {"Np": 1.04, "O1": -0.04, "O2": -0.04}, "with_spin_orbit": {"sizes_of_spin_moments_μB": {"Np": 0.96}, "net_spin_moment_μB_per_formula_unit": 0.95}, "without_it_on_the_same_k_points": {"sizes_of_spin_moments_μB": {"Np": 1.04}, "net_spin_moment_μB_per_formula_unit": 1.0}, "list_of_orders": [{"order": "spins opposed in none of the Np–Np pairs at 6.51 Å and all at 7.17 Å", "energy_meV_per_magnetic_atom": 0.0}, {"order": "parallel spins", "energy_meV_per_magnetic_atom": 0}, {"order": "spins opposed in all of the Np–Np pairs at 6.51 Å and none at 7.17 Å", "energy_meV_per_magnetic_atom": 0.0}, {"order": "spins opposed in half of the Np–Np pairs at 6.51 Å and none at 7.17 Å", "energy_meV_per_magnetic_atom": 0.1}]}, "ground_state": {"method": "r²SCAN", "program": "dft", "energy_above_hull_meV_per_atom": 28}, "notes_on_the_results": {"notes": ["By their coarse meshes of k-points, the list's energies can be several meV off.", "The lowest orders that were compared lie within 1 meV per magnetic atom of each other, so in this method the crystal would order only below about 10 K, if at all, unless other pairs of spins couple more strongly.", "The magnetic order is undecided, since the lowest states are too close to rank with confidence. One of them has opposed spins and no net moment, and the values are for another.", "This is the lowest state found from seven collinear starts. The list's distances and energies, per Np, are from rougher runs with fewer k-points, on the structure relaxed from parallel spins. With the full k-points, and relaxed only where that promised a gain, the best other state lies within 0.1 meV per Np of it. The list leaves out further states, from +0.1 up."]}}